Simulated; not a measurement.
{"formula": "LaSc3S6", "space_group": "P2_1/m", "property": "electronic permittivity and Born charges", "method": {"name": "HSE06 perturbation theory, with the ions held, on the structure from r²SCAN", "program": "dft", "known_error": "In our tests of HSE06 on 19 crystals without moments, the electronic permittivity was typically 2% from the measured one, and at worst 35% too low."}, "notes": ["The indices and the reflectance, at normal incidence, hold well below the gap and above the vibrations, and the polarisability is by Clausius and Mossotti's relation. A single permittivity is a mean over directions, and the single index and the reflectance follow from the mean electronic permittivity. The principal indices are listed lowest first, and the birefringence is their spread.", "Tensors have x along a and y in the plane of a and b, and a Born tensor is that of the atom at its site's listed position, with a row for each direction of the field. An element's sites are numbered in the structure's order.", "The structure's stability wasn't tested in HSE06."], "caution": "Some of these results are doubtful; see the notes after them.", "structure": {"cell": {"a": 10.72, "b": 3.838, "c": 10.926, "beta": 109.42}, "sites": [["La", "2e", 0.0553, 0.25, 0.2008], ["Sc", "2e", 0.1612, 0.25, 0.5912], ["Sc", "2e", 0.4513, 0.25, 0.3364], ["Sc", "2e", 0.6766, 0.25, 0.9986], ["S", "2e", 0.1286, 0.25, 0.9649], ["S", "2e", 0.3892, 0.25, 0.5536], ["S", "2e", 0.477, 0.25, 0.1117], ["S", "2e", 0.7189, 0.25, 0.7654], ["S", "2e", 0.7952, 0.25, 0.252], ["S", "2e", 0.9189, 0.25, 0.5847]], "relaxed_in": "r²SCAN", "starting_structure": "a calculated one from the Alexandria database"}, "values": {"electronic_permittivity": 6.93, "refractive_index": 2.63, "principal_refractive_indices": [2.607, 2.644, 2.648], "birefringence": 0.042, "reflectance_below_the_gap": 0.202, "electronic_polarisability_Å3_per_formula_unit": 33.6, "electronic_permittivity_tensor": [[6.8, 0, -0.04], [0, 7.01, 0], [-0.04, 0, 6.98]], "born_charges_e": [{"site": "La", "mean": 4.08, "tensor": [[4.22, 0, -0.07], [0, 3.93, 0], [-0.32, 0, 4.09]]}, {"site": "Sc1", "mean": 3.83, "tensor": [[3.78, 0, -0.14], [0, 4.46, 0], [0, 0, 3.26]]}, {"site": "Sc2", "mean": 3.87, "tensor": [[2.85, 0, 0.17], [0, 4.27, 0], [0.05, 0, 4.49]]}, {"site": "Sc3", "mean": 3.78, "tensor": [[3.7, 0, 0.07], [0, 3.81, 0], [0.28, 0, 3.83]]}, {"site": "S1", "mean": -2.64, "tensor": [[-2.55, 0, -0.4], [0, -2.98, 0], [-0.35, 0, -2.39]]}, {"site": "S2", "mean": -2.65, "tensor": [[-3.15, 0, 0.08], [0, -2.38, 0], [0.09, 0, -2.43]]}, {"site": "S3", "mean": -2.45, "tensor": [[-2.39, 0, 0.46], [0, -2.39, 0], [0.24, 0, -2.56]]}, {"site": "S4", "mean": -2.64, "tensor": [[-2.78, 0, -0.41], [0, -3.06, 0], [-0.21, 0, -2.1]]}, {"site": "S5", "mean": -2.57, "tensor": [[-1.71, 0, 0.11], [0, -2.73, 0], [0.2, 0, -3.25]]}, {"site": "S6", "mean": -2.61, "tensor": [[-1.97, 0, 0.13], [0, -2.92, 0], [0.02, 0, -2.94]]}]}, "ground_state": {"method": "r²SCAN", "program": "dft", "energy_above_hull_meV_per_atom": 32, "magnetic_order": "none"}, "notes_on_the_results": {"notes": ["Those differ slightly, which adds to the error of any difference between the runs, and can by itself fail a check.", "The field's k-mesh was a little too coarse. So HSE06's response is corrected by two thirds of the change that r²SCAN shows from that mesh to a converged one, since HSE06's electronic permittivity changed by about that share in our tests. Uncorrected, the mean electronic permittivity is 6.84.", "Where the gap without exact exchange is narrow or closed, as it is here, HSE06's electronic permittivity can be far off.", "The remaining notes are on the crystal's structure and ground state.", "At its size, the gap in r²SCAN is typically 20 to 40% too narrow, by our tests, and can be under half the real one."]}, "run_times": {"this_property": ["HSE06 single point (20 atoms, 24 k-points): 51 s on 16 vCPUs (Intel Xeon).", "HSE06 DFPT permittivity and Born charges with their ground state (20 atoms, 24 k-points): 35 min on 32 vCPUs (Intel Xeon).", "r²SCAN DFPT permittivity and Born charges with their ground state (20 atoms, 24 k-points): 2.4 min on 16 vCPUs (Intel Xeon).", "r²SCAN DFPT permittivity and Born charges with their ground state (20 atoms, 56 k-points, further k-points of its own for the field's response): 1.9 min on 16 vCPUs (Intel Xeon).", "Together these used 20 vCPU-hours."]}}